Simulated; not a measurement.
{"formula": "LiHoPtSn", "space_group": "F-43m", "property": "relaxed structure and formation energy", "method": {"name": "r²SCAN", "program": "our DFT code", "known_error": "On compounds of trivalent lanthanides with 4f in the core in our tests, it missed measured volumes by 1.5% and five formation enthalpies by 0.1 eV per atom on average. Its competing phases and elements may have used any of our builds. Put on one zero, their energies agreed within 0.13 meV per atom in nine of ten, but about one magnetic run in fifty ended in another state."}, "notes": ["A learned potential took the relaxation's first steps, and DFT finished it. No distortion of lower symmetry was looked for, except any that an order of spins or orbitals brings, so the crystal may be unstable against one.", "The values with spin–orbit coupling rest on a further run, with no atom moved. All the others leave it out. In our tests on six compounds, our DFT code and VASP differed by 0.01 eV per atom on average in the coupling's effect on the formation energy.", "The hull is built from a list of measured and predicted phases of these elements, in the same method. Most of those were relaxed by a learned potential and then loosely by DFT, which in a few left the potential's cell as it was.", "Our list of phases has no other structure of this formula, so none was compared.", "Ho is calculated as trivalent, with its 4f electrons held in the core, so their moment and levels are left out. Its PAW file is pslibrary's, regenerated with an added f projector that was set by agreement with VASP.", "Holding 4f in the core leaves false steps in formation energy from one lanthanide to the next. The energy above the hull mostly cancels these steps. A frozen 4f shell overstates the lanthanides' contraction. In our r²SCAN tests against measured cells, insulators' volumes were typically 2% too large with Pr or Nd and 1 to 2% too small with Dy to Tm, against 0.5% too large with Y, La or Lu.", "In an intermetallic compound, boride, carbide or silicide of a transition metal, the gap in r²SCAN can be too wide as well as too narrow.", "Its values with spin–orbit coupling are our DFT code's without it, plus the changes that VASP finds in r²SCAN, since our DFT code can't add it with our PAW files that hold 4f electrons in the core."], "structure": {"cell": {"a": 6.665}, "sites": [["Li", "4a", 0, 0, 0], ["Ho", "4c", 0.25, 0.25, 0.25], ["Pt", "4b", 0.5, 0.5, 0.5], ["Sn", "4d", 0.75, 0.75, 0.75]], "relaxed_in": "r²SCAN", "before_relaxation": {"source": "a calculated one from the Open Quantum Materials Database", "space_group": "F-43m", "cell": {"a": 6.701}, "sites": [["Li", "4a", 0, 0, 0], ["Ho", "4c", 0.25, 0.25, 0.25], ["Pt", "4b", 0.5, 0.5, 0.5], ["Sn", "4d", 0.75, 0.75, 0.75]]}}, "values": {"formation_energy_eV_per_atom": -1.015, "energy_above_hull_meV_per_atom": 0, "band_gap_eV": 0.87, "gap_is_direct": false, "least_direct_gap_eV": 1.5, "density_g_per_cm3": 10.9, "volume_Å3_per_atom": 18.5, "magnetic_order_without_4f_moments": "none", "formation_energy_with_spin_orbit_eV_per_atom": -1.001, "band_gap_with_spin_orbit_eV": 0.85, "least_direct_gap_with_spin_orbit_eV": 1.39, "dimensions_of_bonding": 3, "is_polar": false, "nearest_neighbours_Å": {"Ho–Pt": 2.89, "Li–Ho": 2.89, "Li–Sn": 2.89}, "neighbours": {"Li": "4 Ho at 2.89 Å, 4 Sn at 2.89 Å and 6 Pt at 3.33 Å", "Ho": "4 Pt at 2.89 Å, 4 Li at 2.89 Å and 6 Sn at 3.33 Å", "Pt": "4 Ho at 2.89 Å, 4 Sn at 2.89 Å and 6 Li at 3.33 Å", "Sn": "4 Li at 2.89 Å, 4 Pt at 2.89 Å and 6 Ho at 3.33 Å"}, "lowest_mixture_of_other_formulas": [{"formula": "HoPtSn", "space_group": "P-62m", "share_of_atoms": 0.5, "formation_energy_eV_per_atom": -1.199, "structure_is_from": "the Materials Project"}, {"formula": "Li3Sn", "space_group": "R-3m", "share_of_atoms": 0.333, "formation_energy_eV_per_atom": -0.432, "structure_is_from": "our own calculations"}, {"formula": "HoPt", "space_group": "Pnma", "share_of_atoms": 0.167, "formation_energy_eV_per_atom": -1.426, "structure_is_from": "the Materials Project"}], "energy_above_that_mixture_meV_per_atom": -34}, "notes_on_the_results": {"notes": ["The formation energy is relative to bcc Li, hcp Ho (taken without spin, though weak 5d moments would lower that metal by about 20 meV per atom in r²SCAN with 4f frozen), fcc Pt and grey Sn.", "The relaxed crystal is itself among the listed phases, one from our own calculations.", "No moments survive from a start with parallel spins.", "The band gap is indirect, from a point near k = (0.25, 0.25, 0) to X. The least direct gap lies at a point near k = (0.23, 0.14, 0). Here k is in the reciprocal axes of the conventional cell.", "In VASP's r²SCAN, the gap with spin–orbit coupling is 0.85 eV, against 0.86 eV without it."]}, "run_times": {"relaxation_and_ground_state": ["The learned potential PET-OMat, first guess at the structure, which DFT may not use (4 atoms): 8 s on 4 vCPUs (AMD EPYC).", "Our DFT code, r²SCAN single point, 2 runs (4 atoms): 7 s (5×5×5 k-mesh, spin-polarised) and 7 s (8×8×8 k-mesh) on 4 vCPUs (Intel Xeon).", "Our DFT code, r²SCAN relaxation (4 atoms, 5×5×5 k-mesh, 4 steps): 8 s on 4 vCPUs (Intel Xeon).", "Our DFT code, r²SCAN single point with band energies, 5 runs (4 atoms, 7×7×7 k-mesh): from 5 s (bands at 15 k-points) to 12 s (bands at 73 k-points) on 4 vCPUs (Intel Xeon), summing to 39 s."]}}